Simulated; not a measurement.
{"formula": "Bi2SeS2", "space_group": "Immm", "property": "refractive index and optical absorption", "method": {"name": "r²SCAN with spin–orbit coupling, by independent particles, with the shift that would give HSE06's gap without the coupling, and without excitons, local fields or phonons", "program": "dft", "known_error": "In our tests it missed 15 measured gaps of compounds of Tl, Pb or Bi by 0.4 eV on average, mostly too low, and eight refractive indices were 4% too high."}, "notes": ["Each transition is smeared by 0.1 eV, which limits how well an onset is placed.", "The remaining notes are on the crystal's structure and ground state.", "The ground state's two gaps alone don't show whether spin–orbit coupling has inverted the bands.", "Without spin–orbit coupling, the gap in r²SCAN+rVV10 of a compound of Pb, Bi or Po can be far wider than the real one, as it is in PbTe and Bi₂Te₃.", "With spin–orbit coupling a gap in r²SCAN+rVV10 is usually too narrow, unless the bands are inverted, so it needn't be nearer the real one than the gap without."], "structure": {"cell": {"a": 4.084, "b": 5.56, "c": 12.974}, "sites": [["Bi", "4i", 0, 0, 0.1607], ["Se", "2b", 0, 0.5, 0.5], ["S", "4j", 0.5, 0, 0.3082]], "relaxed_in": "r²SCAN+rVV10", "starting_structure": "a calculated one from the Open Quantum Materials Database"}, "values": {"refractive_index_at_long_wavelengths": 4.43, "electronic_permittivity": 19.6, "refractive_index_at_589_nm": 4.89, "refractive_index_at_589_nm_by_polarisation": {"along a": 5.48, "along b": 4.02, "along c": 5.1}, "birefringence_at_long_wavelengths": 0.533, "birefringence_at_589_nm": 1.459, "abbe_number": null, "onset_of_direct_absorption_at_1_per_μm_eV": 0.59, "onset_above_band_gap_eV": 0.08, "onset_of_direct_absorption_at_10_per_μm_eV": 1.16, "direct_absorption_at_589_nm_per_μm": 46, "efficiency_of_an_ideal_solar_cell_0.5_μm_thick_by_direct_absorption_percent": 14.1}, "ground_state": {"method": "r²SCAN+rVV10", "program": "dft", "energy_above_hull_meV_per_atom": 81, "magnetic_order": "none"}, "notes_on_the_results": {"notes": ["Every transition is moved up by 0.24 eV, which without the coupling would make the least direct gap 1.32 eV, as in HSE06. The coupling narrows r²SCAN's least direct gap by 0.73 eV, to 0.35 eV, which the shift makes 0.59 eV. It narrows r²SCAN's band gap by 0.74 eV, and the same change turns the 1.25 eV in HSE06 into 0.51 eV.", "Some polarisation reaches 1 per μm at 0.59 eV, and at 0.75 eV all of them do, a spread of 0.16 eV. By axis, it is first reached at 0.67 eV along a, 0.59 eV along b and 0.75 eV along c.", "Up to 8 eV, the mean ε₂, smoothed, has a peak of 24 at 2.5 eV.", "Light of 589 nm lies above the direct gap, so the index there is the real part of a complex one, which we haven't tested and which can change fast with the wavelength. The mean index doesn't rise from 656 nm to 486, where it is 4.97 and 4.14, so it has no Abbe number.", "Sunlight (AM1.5G) offers 66.5 mA/cm² above the band gap of 0.51 eV, of which a film 500 nm thick on a mirror, with no reflection at its front, absorbs 62.1 by direct transitions. With only the radiative loss of a perfect absorber with that gap, a film's efficiency would be 14.1%.", "Without the coupling, by the same functional and shift, absorption would reach 1 per μm at 1.37 eV, which is 0.12 eV above its band gap of 1.25 eV; the spread between polarisations would be 0.24 eV; at 589 nm the absorption would be 17 per μm and the index 4.91; a film's efficiency would be 29.9%.", "The remaining notes are on the crystal's structure and ground state.", "The crystal's relaxation began in space group Pnnm with 10 atoms in the primitive cell, and ended within 0.03 Å of the higher symmetry of space group Immm.", "Another structure of this formula, one built by analogy with a form of Bi₂Te₂Se, in space group R-3m, lies 39 meV per atom below the crystal."]}, "run_times": {"this_property": ["r²SCAN single point, 2 runs (5 atoms): 11 s (64 k-points) and 11 s (243 k-points) on 4 vCPUs (AMD EPYC).", "r²SCAN single point with band energies, 5 runs (5 atoms, 64 k-points): from 8 s (bands at 17 k-points) to 17 s (bands at 98 k-points) on 4 vCPUs (AMD EPYC), summing to 55 s.", "HSE06 single point with band energies (5 atoms, 135 k-points, bands at 11 k-points): 25 s on 16 vCPUs (AMD EPYC).", "r²SCAN+SOC single point with band energies (5 atoms, 64 k-points, with a search for the band edges over many further k-points): 7 s on 16 vCPUs (AMD EPYC).", "r²SCAN+SOC ground state and band symmetries (5 atoms, 6×6×6 k-mesh): 20 s on 16 vCPUs (AMD EPYC).", "r²SCAN+SOC single point with independent-particle optics (5 atoms, 384 k-points, 10,368-point k-mesh for the optics, 54 empty bands): 10 min on 32 vCPUs (AMD EPYC).", "r²SCAN single point with independent-particle optics (5 atoms, 384 k-points, 10,368-point k-mesh for the optics, 27 empty bands): 2.3 min on 16 vCPUs (AMD EPYC).", "r²SCAN single point with independent-particle optics (5 atoms, 135 k-points, 27 empty bands): 96 s on 4 vCPUs (AMD EPYC).", "Together these used 6.5 vCPU-hours."]}}